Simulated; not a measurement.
{"formula": "AgVP2S6", "space_group": "P2/c", "property": "magnetic ordering temperature, exchange couplings and magnons", "method": {"name": "r²SCAN linear response, with a classical Monte Carlo", "program": "The DFT code and UppASD 6.0.2"}, "notes": ["The spins are turned slightly, with all the electrons free to relax, and the energy is mapped on E = −Σ J e·e over pairs of unit vectors, so a positive J favours parallel spins.", "The magnons are from linear spin-wave theory without anisotropy.", "The Curie–Weiss temperature is much rougher than an ordering temperature, and can have the wrong sign where couplings compete.", "A coupling's neighbours are the number of such pairs that an atom of its first site has, on average.", "With the same couplings, quantum spins S would have mean-field and Curie–Weiss temperatures (S + 1)/S times as large as these classical ones.", "The remaining notes are on the crystal's structure and ground state.", "Without a U, the gap in r²SCAN+rVV10 of a compound with moments on an open d shell can be several times too narrow.", "r²SCAN+rVV10 can choose the wrong magnetic order, or give one to a crystal that really has none."], "caution": "Some of these results are doubtful; see the notes after them.", "structure": {"cell": {"a": 6.767, "b": 10.647, "c": 5.929, "beta": 106.62}, "sites": [["Ag", "2e", 0, 0.0641, 0.25], ["V", "2e", 0, 0.4183, 0.25], ["P", "4g", 0.1705, 0.2529, 0.8003], ["S", "4g", 0.2284, 0.421, 0.991], ["S", "4g", 0.2402, 0.2694, 0.4882], ["S", "4g", 0.2826, 0.1023, 0.9851]], "relaxed_in": "r²SCAN+rVV10", "starting_structure": "a measured one from the Crystallography Open Database"}, "values": {"neel_temperature_K": null, "mean_field_temperature_K": 384, "curie_weiss_temperature_K": -379, "model_keeps_the_order": true, "magnon_bandwidth_meV": 112, "fastest_magnon_speed_km_per_s": 50, "slowest_magnon_speed_km_per_s": 3.3, "mean_spins_with_what_they_induce_μB": {"V": 1.79}, "chief_couplings": [{"pair": "V–V", "distance_Å": 3.44, "neighbours": 2, "spins": "opposed", "J_meV": -49.2}, {"pair": "V–V", "distance_Å": 5.93, "neighbours": 2, "spins": "parallel", "J_meV": 0.29}, {"pair": "V–V", "distance_Å": 6.77, "neighbours": 2, "spins": "parallel", "J_meV": 0.09}, {"pair": "V–V", "distance_Å": 9.39, "neighbours": 2, "spins": "opposed", "J_meV": -0.06}]}, "measured": ["Measurements find no magnetic order, by powder diffraction, on a polycrystal (with only one-dimensional magnetic correlations; Mutka et al., Physical Review B, 1989)."], "ground_state": {"method": "r²SCAN+rVV10", "program": "dft", "energy_above_hull_meV_per_atom": 0, "magnetic_order": "antiferromagnetic"}, "notes_on_the_results": {"notes": ["In this calculation it is an insulator, with a gap of 0.50 eV. That is judged on a k-mesh, between whose points so narrow a gap may close.", "All of one atom's couplings add up to: V +99.4 meV. In such a sum each counts as positive where it favours this order. The model fades them out between 7 and 14 Å, and each sum is of the faded ones, though the chief couplings are given whole. In the model, parallel spins lie 99 meV per spin above this order, with the structure held.", "In the model this order is stable against every small turn, so no spiral, canting or other order lies lower.", "In a classical Monte Carlo (UppASD) it orders at 27 K, against 384 K in mean field. Its couplings of over a twentieth of the strongest join the spins only into chains. The Monte Carlo's figure then rests on what little holds the order together, and on the shape of the sample that was simulated, so it isn't given as a value. Whether and where the real crystal orders would also depend on quantum fluctuations and on the anisotropy, which is left out.", "The response is on a k-mesh of 90 points, with a smearing of 0.05 eV.", "The remaining notes are on the crystal's structure and ground state.", "Against the structure on which the magnetic orders were first compared, the lowest one's relaxation strains the crystal by up to 1.5% and shifts atoms by up to 0.13 Å."]}, "run_times": {"this_property": ["r²SCAN single point (20 atoms, 40 k-points, spin-polarised, light settings): 43 s on 4 vCPUs (Intel Xeon 6975P-C).", "r²SCAN single point with exchange couplings (20 atoms, 90 k-points, spin-polarised): 5.9 min on 16 vCPUs (Intel Xeon).", "UppASD, classical Heisenberg Monte Carlo temperature scan with the model's ground state and spin waves (2 spins and 56 couplings per cell, supercells of some thousands of spins): 3.4 min on 2 vCPUs (AMD EPYC).", "Together these used 1.7 vCPU-hours."]}}